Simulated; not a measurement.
{"material": "amorphous SiO₂/largely crystalline HfO₂ with an oxide layer of 75% Sr and 25% Mg", "family": "dipole layers between amorphous silica and largely crystalline hafnia", "design": {"dopant": "Mg", "codopant": "Sr", "share": 75}, "added_cations_1e14_per_cm2": {"Mg": 1.81, "Sr": 5.44}, "method": "Learned potentials made this structure. NEP89 quenched the two films, and PET-MAD relaxed them, and then, with every mass set to 25 u, melted the middle of the stack at 5000 K, held it at 3200 K for 4.5 ps, cooled it to 1400 K in 9 ps and then to 100 K, and relaxed it. r²SCAN at 500 eV (PAW, Γ point, dipole correction) then relaxed it for up to 12 steps, towards 0.12 eV/Å. Atoms tagged 0 stayed where the potentials put them, and those tagged 2 moved as one body. The undoped stacks' and crystalline oxides' values were calculated beforehand in the DFT code, with the same PAW files. A threshold shift is the vacuum step of a blank, which is the same stack with a layer of HfO₂, less this stack's.", "check_against_measurements": "This method missed its check: for six elements, differences between mean shifts were 0.32 V off, where 0.25 was allowed and predicting no change gives 0.44. That supports a large change's direction, and not its size. The other quantities are unchecked. Measured with Sr alone, in other stacks: the most negative of five caps of unknown dose (Kirsch et al., Applied Physics Letters, 2008), whose shifts were 0.25 to 0.6 V in size (Sivasubramani et al., VLSI Symposium 2007).", "limits": "There is no silicon channel, gate metal or fixed charge, and the layer was put at the interface by hand. The potentials have no explicit long-range electrostatics. PET-MAD's energies favour large dipoles more than r²SCAN's do, so it probably exaggerates differences between layers. The slab's free faces can set its gap. The melt's height is fixed by an assumed volume for each oxide, which the added thickness mostly repeats.", "note": "This is one small glass. Its step scatters from glass to glass by 0.6 to 1.2 V, depending on the layer, so only the mean of many is a prediction. A state's shares are as the DFT code divides it among the atoms, and another division would give other shares.", "zero_of_the_shifts": "The blank only adds HfO₂ to HfO₂, which should shift nothing, yet its vacuum step lies 0.26 ± 0.05 V from that of the stack with no layer, for an unknown cause. So the zero of these shifts is unsure by about that much, and those from the blank were mostly more negative than the measured ones.", "threshold_shift_of_all_cells_V": {"mean": -1.016, "standard_error": 0.078, "cells": 127, "mean_from_the_stack_with_no_layer": -0.744}, "r2SCAN": {"vacuum_step_hafnia_less_silica_eV": 1.222, "slab_gap_eV": 3.184, "highest_filled_state_shares": {"O": 0.96, "Si": 0.0, "Hf": 0.04, "Sr": 0.0, "Mg": 0.0}, "lowest_empty_state_shares": {"O": 0.7, "Si": 0.27, "Hf": 0.0, "Sr": 0.03, "Mg": 0.0}, "threshold_shift_V": -2.106, "largest_force_left_eV_per_angstrom": 0.094, "dopants": {"Mg": {"effective_coordination_number": 4.3, "oxygen_bond_angstrom": 2.018, "share_of_its_oxygens_on_Si": 0.44, "share_of_its_oxygens_on_Hf": 0.56}, "Sr": {"effective_coordination_number": 5.22, "oxygen_bond_angstrom": 2.496, "share_of_its_oxygens_on_Si": 0.52, "share_of_its_oxygens_on_Hf": 0.52}}, "Si_O_Si_bridges": 44, "oxygens_on_one_Si": 8, "O_O_bonds": 0}, "structure_from_the_learned_potentials": {"cell_angstrom": [10.5, 10.5, 29.0], "elements": "O Si O O O O Si O O O Si O O Si O O Si Si Si O O Si O O O Si Si O Si O O O Si O O Si Si O O Si O Si O Si O O O O Si Si O O Si O O Si O O Si O O O O O O O Si O O O Si O O O Hf O O O O O Hf O O Hf O O Hf O O O Hf O O O Hf O O O Hf O Hf O O O O O O O O O O O Hf O O Hf Hf Hf O O Hf O O Hf Hf Hf Hf Hf Hf Hf O O O Hf Hf Hf O O O O O O Hf O Sr O Sr Sr O O Sr O O Sr Mg Mg O Sr O O", "tags": "0100100010110011011101001011001101001001100010000001001000010111011011111122122211121122122121122121112221121222221121222221212221111111211112121111111111111111", "positions_angstrom": [[7.891, 5.193, 6.453], [9.3, 1.885, 10.617], [6.822, 0.282, 8.182], [1.609, 0.13, 8.133], [2.069, 1.175, 10.276], [0.536, 1.276, 6.011], [8.693, 3.921, 7.117], [8.406, 7.182, 8.154], [3.306, 9.293, 12.076], [0.491, 7.145, 8.046], [9.016, 4.726, 10.196], [7.803, 1.857, 9.993], [2.058, 3.404, 5.503], [9.74, 7.282, 9.092], [9.91, 6.049, 10.158], [7.02, 8.939, 10.093], [4.563, 2.6, 8.391], [2.758, 6.202, 11.444], [4.631, 4.868, 13.675], [7.59, 5.059, 10.808], [5.439, 8.671, 7.886], [2.089, 8.621, 13.069], [3.94, 5.146, 5.364], [1.858, 6.798, 5.773], [2.544, 5.239, 10.085], [4.308, 0.776, 6.062], [6.118, 5.567, 11.156], [0.864, 9.552, 12.699], [6.03, 9.64, 9.036], [7.02, 7.79, 5.98], [5.887, 9.695, 12.339], [4.248, 1.252, 11.913], [7.302, 1.797, 8.448], [9.986, 8.629, 9.932], [4.41, 7.724, 5.618], [0.564, 7.515, 6.45], [6.89, 8.509, 11.687], [9.622, 7.086, 5.822], [4.414, 2.258, 5.314], [3.093, 2.191, 11.138], [9.407, 0.973, 11.885], [1.221, 1.483, 8.935], [6.127, 2.892, 8.489], [3.434, 6.524, 6.1], [5.752, 4.605, 12.43], [3.928, 3.719, 7.437], [5.436, 10.142, 5.705], [4.317, 1.161, 7.654], [8.194, 6.815, 6.573], [3.628, 3.622, 5.848], [8.135, 2.38, 7.164], [3.452, 5.442, 12.65], [0.884, 2.815, 6.432], [3.536, 6.479, 7.71], [10.17, 1.459, 9.308], [1.424, 10.497, 6.511], [8.848, 4.271, 8.677], [2.868, 0.084, 5.774], [5.616, 8.594, 6.269], [9.655, 3.461, 11.016], [0.703, 9.109, 6.192], [6.081, 7.09, 11.693], [2.236, 3.043, 12.096], [4.741, 10.096, 9.964], [10.112, 3.799, 6.343], [3.949, 2.762, 9.859], [3.777, 6.028, 9.272], [1.507, 2.741, 7.948], [5.221, 5.419, 9.765], [8.22, 8.504, 12.484], [4.532, 10.186, 11.6], [3.608, 7.276, 10.351], [2.838, 8.679, 19.25], [4.873, 9.066, 17.814], [10.071, 0.669, 22.157], [8.324, 10.052, 21.87], [10.006, 0.849, 19.985], [6.572, 9.73, 23.682], [8.322, 7.329, 21.678], [8.319, 2.079, 21.67], [6.418, 4.957, 18.174], [4.654, 3.403, 14.397], [5.098, 1.084, 17.965], [4.82, 8.583, 23.259], [10.052, 6.058, 20.094], [6.503, 8.659, 19.889], [1.32, 8.585, 23.262], [1.32, 4.806, 21.872], [10.178, 1.391, 15.771], [4.82, 10.054, 21.867], [8.32, 3.33, 23.256], [10.092, 3.389, 19.963], [8.321, 4.804, 21.87], [6.754, 3.437, 19.529], [8.284, 7.474, 19.441], [3.072, 2.038, 23.626], [3.075, 7.289, 23.635], [7.899, 8.65, 17.768], [6.571, 5.918, 22.161], [3.153, 1.276, 19.961], [6.564, 10.018, 18.416], [3.216, 1.528, 16.057], [4.818, 4.805, 21.871], [6.567, 7.29, 23.63], [6.57, 2.038, 23.624], [4.793, 5.953, 14.817], [8.437, 3.006, 14.246], [4.817, 7.33, 21.675], [3.11, 6.231, 20.047], [4.818, 2.079, 21.67], [10.067, 2.037, 23.629], [1.32, 10.054, 21.869], [3.07, 0.669, 22.155], [1.317, 7.332, 21.68], [1.416, 3.414, 18.149], [8.239, 2.313, 16.038], [8.322, 8.582, 23.261], [10.174, 4.797, 18.496], [3.069, 9.731, 23.682], [1.317, 2.082, 21.672], [4.819, 3.33, 23.256], [10.072, 9.729, 23.686], [10.068, 7.287, 23.638], [1.331, 7.397, 19.571], [10.07, 5.92, 22.164], [8.439, 2.182, 19.471], [1.319, 3.332, 23.258], [6.572, 0.667, 22.154], [3.069, 5.92, 22.163], [1.167, 1.977, 19.594], [1.049, 6.234, 17.938], [9.094, 3.245, 17.689], [6.596, 0.922, 20.038], [5.02, 2.392, 16.224], [4.697, 7.533, 19.44], [5.011, 2.298, 19.547], [6.57, 4.478, 23.684], [6.47, 6.133, 19.972], [8.337, 5.828, 18.127], [8.05, 0.922, 17.848], [2.672, 8.353, 14.505], [10.07, 4.477, 23.686], [1.394, 2.199, 16.454], [3.068, 4.478, 23.686], [4.839, 8.17, 15.498], [4.55, 3.628, 18.048], [1.879, 9.017, 10.028], [0.219, 2.837, 13.438], [5.012, 6.378, 17.785], [1.443, 0.699, 18.033], [6.581, 2.181, 13.068], [6.481, 1.289, 15.425], [1.72, 7.252, 12.089], [9.962, 9.897, 17.423], [9.687, 9.482, 11.825], [3.302, 10.397, 18.312], [1.398, 3.815, 15.405], [2.915, 5.228, 16.798], [10.109, 8.455, 19.33], [6.7, 3.669, 16.595]]}, "structure_after_r2SCAN": {"cell_angstrom": [10.5, 10.5, 29.0], "elements": "O Si O O O O Si O O O Si O O Si O O Si Si Si O O Si O O O Si Si O Si O O O Si O O Si Si O O Si O Si O Si O O O O Si Si O O Si O O Si O O Si O O O O O O O Si O O O Si O O O Hf O O O O O Hf O O Hf O O Hf O O O Hf O O O Hf O O O Hf O Hf O O O O O O O O O O O Hf O O Hf Hf Hf O O Hf O O Hf Hf Hf Hf Hf Hf Hf O O O Hf Hf Hf O O O O O O Hf O Sr O Sr Sr O O Sr O O Sr Mg Mg O Sr O O", "tags": "0100100010110011011101001011001101001001100010000001001000010111011011111122122211121122122121122121112221121222221121222221212221111111211112121111111111111111", "positions_angstrom": [[7.891, 5.193, 6.453], [9.299, 1.884, 10.61], [6.822, 0.282, 8.182], [1.609, 0.13, 8.133], [2.076, 1.15, 10.258], [0.536, 1.276, 6.011], [8.693, 3.921, 7.117], [8.406, 7.182, 8.154], [3.314, 9.25, 12.05], [0.491, 7.145, 8.046], [9.022, 4.745, 10.184], [7.799, 1.863, 9.988], [2.058, 3.404, 5.503], [9.74, 7.282, 9.092], [9.946, 6.046, 10.14], [7.044, 8.955, 10.073], [4.563, 2.6, 8.391], [2.717, 6.205, 11.376], [4.611, 4.865, 13.54], [7.604, 5.153, 10.744], [5.439, 8.671, 7.886], [2.088, 8.576, 13.041], [3.94, 5.146, 5.364], [1.858, 6.798, 5.773], [2.523, 5.248, 10.011], [4.308, 0.776, 6.062], [6.116, 5.612, 11.074], [0.876, 9.517, 12.65], [6.03, 9.64, 9.036], [7.02, 7.79, 5.98], [5.894, 9.713, 12.303], [4.195, 1.23, 11.905], [7.302, 1.797, 8.448], [9.969, 8.631, 9.923], [4.41, 7.724, 5.618], [0.564, 7.515, 6.45], [6.886, 8.522, 11.665], [9.622, 7.086, 5.822], [4.414, 2.258, 5.314], [3.07, 2.186, 11.126], [9.416, 0.961, 11.857], [1.221, 1.483, 8.935], [6.127, 2.892, 8.489], [3.434, 6.524, 6.1], [5.716, 4.616, 12.279], [3.928, 3.719, 7.437], [5.436, 10.142, 5.705], [4.317, 1.161, 7.654], [8.194, 6.815, 6.573], [3.628, 3.622, 5.848], [8.135, 2.38, 7.164], [3.414, 5.442, 12.556], [0.884, 2.815, 6.432], [3.536, 6.479, 7.71], [10.168, 1.474, 9.292], [1.424, 10.497, 6.511], [8.848, 4.271, 8.677], [2.868, 0.084, 5.774], [5.616, 8.594, 6.269], [9.634, 3.467, 10.983], [0.703, 9.109, 6.192], [6.054, 7.124, 11.63], [2.176, 3.081, 11.995], [4.744, 10.102, 9.953], [10.112, 3.799, 6.343], [3.957, 2.747, 9.857], [3.773, 6.037, 9.251], [1.507, 2.741, 7.948], [5.242, 5.461, 9.671], [8.215, 8.487, 12.463], [4.516, 10.174, 11.59], [3.588, 7.284, 10.315], [2.73, 8.849, 18.957], [4.796, 9.233, 17.592], [9.981, 0.854, 21.866], [8.233, 10.238, 21.579], [9.913, 1.031, 19.688], [6.481, 9.916, 23.391], [8.232, 7.514, 21.387], [8.228, 2.264, 21.38], [6.341, 5.121, 17.894], [4.584, 3.379, 14.149], [5.047, 1.236, 17.71], [4.73, 8.768, 22.968], [9.948, 6.246, 19.799], [6.44, 8.831, 19.632], [1.23, 8.77, 22.972], [1.229, 4.991, 21.582], [10.143, 1.608, 15.494], [4.73, 10.238, 21.577], [8.23, 3.515, 22.966], [9.998, 3.573, 19.689], [8.231, 4.989, 21.58], [6.663, 3.606, 19.229], [8.2, 7.64, 19.16], [2.981, 2.223, 23.335], [2.985, 7.474, 23.344], [7.795, 8.803, 17.47], [6.48, 6.103, 21.871], [3.067, 1.451, 19.66], [6.493, 10.178, 18.168], [3.166, 1.582, 15.828], [4.728, 4.99, 21.58], [6.477, 7.475, 23.339], [6.479, 2.223, 23.334], [4.844, 5.947, 14.655], [8.346, 3.15, 13.997], [4.726, 7.515, 21.384], [3.021, 6.399, 19.734], [4.728, 2.264, 21.38], [9.977, 2.222, 23.338], [1.23, 10.239, 21.579], [2.98, 0.854, 21.865], [1.227, 7.517, 21.389], [1.329, 3.583, 17.872], [8.165, 2.463, 15.814], [8.232, 8.767, 22.97], [10.074, 4.978, 18.226], [2.979, 9.916, 23.392], [1.227, 2.266, 21.382], [4.729, 3.515, 22.966], [9.982, 9.914, 23.395], [9.978, 7.472, 23.348], [1.232, 7.579, 19.288], [9.98, 6.105, 21.874], [8.356, 2.364, 19.21], [1.228, 3.517, 22.968], [6.482, 0.852, 21.864], [2.979, 6.105, 21.872], [1.072, 2.153, 19.321], [0.927, 6.409, 17.649], [8.993, 3.431, 17.418], [6.521, 1.105, 19.758], [4.96, 2.486, 16.015], [4.612, 7.701, 19.181], [4.929, 2.462, 19.286], [6.479, 4.663, 23.393], [6.364, 6.3, 19.668], [8.235, 5.996, 17.833], [7.98, 1.091, 17.568], [2.688, 8.253, 14.446], [9.979, 4.662, 23.396], [1.381, 2.337, 16.211], [2.978, 4.663, 23.395], [4.945, 8.135, 15.441], [4.453, 3.769, 17.758], [1.844, 9.029, 10.054], [0.153, 3.062, 13.357], [4.944, 6.565, 17.489], [1.342, 0.868, 17.761], [6.538, 2.222, 12.904], [6.442, 1.399, 15.196], [1.67, 7.241, 12.012], [9.874, 10.053, 17.143], [9.676, 9.492, 11.838], [3.205, 10.561, 18.016], [1.467, 3.958, 15.149], [2.821, 5.404, 16.621], [10.01, 8.637, 19.043], [6.616, 3.801, 16.316]]}, "run_times": ["melt and quench of 2 cells with the learned potential PET-MAD, 64 runs (160 atoms): 2,063 to 6,401 s each on 4 vCPUs (AMD EPYC, Intel Xeon).", "r²SCAN relaxation, 127 runs (160 atoms): 87 to 799 s each on 16 vCPUs (AMD EPYC, Intel Xeon).", "HSE06 single point, 4 runs (160 atoms): 402 to 529 s each on 16 vCPUs (AMD EPYC)."]}